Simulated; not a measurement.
{"formula": "Cd2SnSiP4", "space_group": "I-4", "property": "Seebeck coefficient against doping and temperature", "of": {"carriers": "electrons"}, "method": {"name": "Boltzmann equation at a constant relaxation time, on HSE06's bands with spin–orbit coupling, as our own script fitted them to its levels and r²SCAN's", "program": "The DFT code and BoltzTraP2 26.3.1"}, "notes": ["BoltzTraP2 interpolated the bands from 350 k-points that symmetry leaves distinct, and misses further points near the edges by about 2 meV.", "Each mass is that of one parabolic band with as many electrons and the same conductivity or Seebeck coefficient.", "The values without an axis are for grains of all orientations side by side.", "While one sign of carrier conducts, the coefficient depends on how the relaxation time changes with energy, and not on its length. The second set of values has scattering in proportion to the density of states, which in doped crystals missed measurements by more, nearly always falling short, and sometimes had the wrong sign.", "Doping only moves the Fermi level in the static crystal's bands, which is crude at 10²¹ per cm³. Phonon drag and polarons are left out, and whether the crystal can be so doped or so heated isn't calculated.", "The remaining notes are on the crystal's structure and ground state.", "The gap in r²SCAN is typically 20 to 30% too narrow, by our tests."], "caution": "Some of these results are doubtful; see the notes after them.", "values": {"net_doping_per_cm3": [1e+18, 1e+19, 1e+20, 1e+21], "seebeck_coefficient_microvolt_per_K": {"300 K": [-258, -109, -76, -41], "600 K": [-408, -240, -152, -82], "900 K": [-546, -360, -220, -116]}, "seebeck_coefficient_with_scattering_by_density_of_states_microvolt_per_K": {"300 K": [-197, -43, 2, -5], "600 K": [-291, -110, 1, 2], "900 K": [-378, -187, -37, 7]}, "seebeck_coefficient_by_axis_microvolt_per_K": {"a": {"300 K": [-260, -111, -73, -41], "600 K": [-407, -237, -145, -81], "900 K": [-540, -354, -213, -115]}, "c": {"300 K": [-250, -103, -85, -43], "600 K": [-412, -250, -172, -84], "900 K": [-565, -379, -239, -118]}}, "conductivity_over_relaxation_time_1e18_per_ohm_m_s": {"300 K": [0.17, 1.5, 10, 60], "600 K": [0.14, 1.3, 9.1, 56], "900 K": [0.098, 0.94, 7.8, 51]}, "conductivity_over_relaxation_time_by_axis_1e18_per_ohm_m_s": {"a": {"300 K": [0.2, 1.8, 12, 61], "600 K": [0.16, 1.4, 10, 58], "900 K": [0.11, 1.1, 8.5, 53]}, "c": {"300 K": [0.13, 1.1, 7.4, 57], "600 K": [0.098, 0.89, 7.0, 53], "900 K": [0.074, 0.72, 6.2, 47]}}, "fermi_level_above_the_conduction_band_bottom_eV": {"300 K": [0.0, 0.09, 0.26, 0.47], "600 K": [-0.09, 0.04, 0.22, 0.45], "900 K": [-0.23, -0.05, 0.16, 0.42]}, "conductivity_mass_in_electron_masses": {"300 K": [0.16, 0.18, 0.28, 0.47], "600 K": [0.21, 0.22, 0.31, 0.5], "900 K": [0.29, 0.3, 0.36, 0.55]}, "seebeck_mass_in_electron_masses": {"300 K": [0.16, 0.19, 0.56, 1.4], "600 K": [0.26, 0.31, 0.67, 1.4], "900 K": [0.5, 0.55, 0.82, 1.4]}, "highest_power_factor_over_relaxation_time_1e10_W_per_m_K2_s": {"300 K": 11, "600 K": 38, "900 K": 68}, "doping_at_that_power_factor_per_cm3": {"300 K": 5e+20, "600 K": 9e+20, "900 K": 1e+21}, "seebeck_coefficient_at_that_power_factor_microvolt_per_K": {"300 K": -57, "600 K": -87, "900 K": -117}, "with_a_coefficient_of_at_least_100_microvolt_per_K": {"highest_power_factor_over_relaxation_time_1e10_W_per_m_K2_s": {"300 K": 2.0, "600 K": 37}, "doping_at_that_power_factor_per_cm3": {"300 K": 1e+19, "600 K": 6e+20}, "seebeck_coefficient_at_that_power_factor_microvolt_per_K": {"300 K": -101, "600 K": -101}}, "gap_of_these_bands_eV": 1.96}, "structure": {"cell": {"a": 5.81, "c": 11.054}, "sites": [["Cd", "2a", 0, 0, 0], ["Cd", "2c", 0, 0.5, 0.25], ["Sn", "2b", 0, 0, 0.5], ["Si", "2d", 0, 0.5, 0.75], ["P", "8g", 0.2231, 0.2709, 0.6338]], "relaxed_in": "r²SCAN", "starting_structure": "a calculated one, made by putting other elements into a structure from the Materials Project or the Crystallography Open Database and relaxing it with the learned potential PET-OMat"}, "ground_state": {"method": "r²SCAN", "program": "dft", "energy_above_hull_meV_per_atom": 4, "magnetic_order": "none"}, "notes_on_the_results": {"notes": ["The bands are r²SCAN's, corrected by a fit to HSE06's own levels at 48 k-points. Near the edges the fit misses a point that is left out of it by about 4 meV, on average.", "The bands have a gap of 1.96 eV, against a gap of 1.57 eV in r²SCAN with spin–orbit coupling.", "Within 0.3 eV of their bottom, the conduction bands have minima at Γ (one valley), at the zone-boundary point k = (0.5, 0.5, 0) (2 valleys, 0.17 eV higher) and at Γ (one valley, 0.29 eV higher). Here k is in the reciprocal axes of the conventional cell. Valleys with a barrier of under 15 meV between them count as one.", "The highest power factor is sought among the dopings of 10¹⁷ to 10²¹ per cm³ that give the coefficient the carriers' own sign, and leave the Fermi level within 0.5 eV of the gap. At 300 and 600 K its coefficient is under 100 μV/K in size, so the carriers' own conduction of heat would leave a poor thermoelectric."], "on_the_method": {"known_error": "In our only tests with gaps over 1 eV in r²SCAN, on three oxides and TiCoSb, whose gaps reach 2.2 eV, it fell short of all 14 measured coefficients, typically by a third."}}, "run_times": {"this_property": ["r²SCAN+SOC single point with band energies, 6 runs (8 atoms, 4×4×4 k-mesh): from 10 s (bands at 13 k-points) to 46 s (bands at 134 k-points) on 16 vCPUs (AMD EPYC), summing to 2.3 min.", "r²SCAN+SOC single point with band energies (8 atoms, 4×4×4 k-mesh, bands at 6 k-points): 20 s on 4 vCPUs (AMD EPYC).", "Gaussian-process model of a hybrid's correction to the bands, 3 runs: 1 to 2 s each on 4 vCPUs (AMD EPYC), summing to 5 s.", "HSE06+SOC single point with band energies, 2 runs (8 atoms, 3×3×3 k-mesh, light settings): 2.5 min (bands at 19 k-points) and 3.3 min (bands at 23 k-points) on 16 vCPUs (AMD EPYC).", "BoltzTraP2, band interpolation and Boltzmann transport (8 atoms, 16 bands, 350 irreducible k-points): 21 s on 4 vCPUs (AMD EPYC).", "BoltzTraP2, band interpolation and search for valleys (8 atoms, 16 bands, 350 irreducible k-points): 18 s on 4 vCPUs (AMD EPYC).", "Together these used 2.2 vCPU-hours."]}}